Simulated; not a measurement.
{"material": "amorphous SiO₂/largely crystalline HfO₂ with an oxide layer of 75% Be and 25% Ti", "family": "dipole layers between amorphous silica and largely crystalline hafnia", "design": {"dopant": "Ti", "codopant": "Be", "share": 75}, "added_cations_1e14_per_cm2": {"Be": 5.44, "Ti": 1.81}, "method": "Learned potentials made this structure. NEP89 quenched the two films, and PET-MAD relaxed them, and then, with every mass set to 25 u, melted the middle of the stack at 5000 K, held it at 3200 K for 4.5 ps, cooled it to 1400 K in 9 ps and then to 100 K, and relaxed it. r²SCAN at 500 eV (PAW, Γ point, dipole correction) then relaxed it for up to 12 steps, towards 0.12 eV/Å. Atoms tagged 0 stayed where the potentials put them, and those tagged 2 moved as one body. The undoped stacks' and crystalline oxides' values were calculated beforehand in the DFT code, with the same PAW files. A threshold shift is the vacuum step of a blank, which is the same stack with a layer of HfO₂, less this stack's.", "check_against_measurements": "This method missed its check: for six elements, differences between mean shifts were 0.32 V off, where 0.25 was allowed and predicting no change gives 0.44. That supports a large change's direction, and not its size. The other quantities are unchecked. No measured shift was compared for Be. Measured with Ti alone, in other stacks: about +0.25 V for 1 nm of its oxide (Maeng et al., Applied Physics Letters 96, 082905, 2010).", "limits": "There is no silicon channel, gate metal or fixed charge, and the layer was put at the interface by hand. The potentials have no explicit long-range electrostatics. PET-MAD's energies favour large dipoles more than r²SCAN's do, so it probably exaggerates differences between layers. The slab's free faces can set its gap. The melt's height is fixed by an assumed volume for each oxide, which the added thickness mostly repeats.", "note": "This is one small glass. Its step scatters from glass to glass by 0.6 to 1.2 V, depending on the layer, so only the mean of many is a prediction. A state's shares are as the DFT code divides it among the atoms, and another division would give other shares.", "zero_of_the_shifts": "The blank only adds HfO₂ to HfO₂, which should shift nothing, yet its vacuum step lies 0.26 ± 0.05 V from that of the stack with no layer, for an unknown cause. So the zero of these shifts is unsure by about that much, and those from the blank were mostly more negative than the measured ones.", "threshold_shift_of_all_cells_V": {"mean": 0.125, "standard_error": 0.074, "cells": 128, "mean_from_the_stack_with_no_layer": 0.389}, "r2SCAN": {"vacuum_step_hafnia_less_silica_eV": -0.583, "slab_gap_eV": 3.659, "highest_filled_state_shares": {"O": 0.95, "Si": 0.0, "Hf": 0.05, "Be": 0.0, "Ti": 0.0}, "lowest_empty_state_shares": {"O": 0.2, "Si": 0.01, "Hf": 0.02, "Be": 0.01, "Ti": 0.77}, "threshold_shift_V": -0.647, "largest_force_left_eV_per_angstrom": 0.077, "dopants": {"Be": {"effective_coordination_number": 3.43, "oxygen_bond_angstrom": 1.597, "share_of_its_oxygens_on_Si": 0.06, "share_of_its_oxygens_on_Hf": 0.89}, "Ti": {"effective_coordination_number": 4.21, "oxygen_bond_angstrom": 1.85, "share_of_its_oxygens_on_Si": 0.29, "share_of_its_oxygens_on_Hf": 0.43}}, "Si_O_Si_bridges": 45, "oxygens_on_one_Si": 6, "O_O_bonds": 0}, "structure_from_the_learned_potentials": {"cell_angstrom": [10.5, 10.5, 28.0], "elements": "O Si O O Si Si O O O O O Si O Si O Si O O Si O O O O Si Si O Si O Si O Si O O O Si Si O O Si O O O Si O Si O Si Si Si O O O Si Si O O O Si O O O O O O O Si O O O O O O O O O Hf Hf O O O O O O O O Hf O O O O O O O Hf O O O O O O Hf Hf O O O O Hf O Hf Hf O O O Hf Hf O O O O Hf O O O Hf O Hf O O O Hf Hf Hf O Hf O Hf O Hf Hf Hf Hf O O Hf Be O O O O O Ti Ti O O Be O Be Be O Be Be O", "tags": "100000110010011000101101101111001010101110010001001100001110001000001010212211122222122112221212211112211111122111121221112122222222221111221111111111111111111111", "positions_angstrom": [[8.396, 9.543, 9.69], [5.124, 1.172, 6.287], [5.323, 3.706, 8.625], [8.865, 1.651, 5.99], [7.66, 2.62, 6.509], [10.136, 1.412, 6.96], [7.424, 1.835, 12.428], [3.373, 0.608, 10.526], [8.237, 4.099, 6.256], [4.528, 6.225, 8.631], [10.49, 8.666, 12.332], [8.641, 9.618, 8.117], [7.549, 8.554, 5.265], [2.128, 1.391, 11.246], [2.169, 5.318, 12.14], [0.167, 6.698, 8.651], [8.772, 8.165, 7.415], [3.753, 8.69, 9.092], [2.828, 9.941, 9.494], [9.89, 0.076, 7.838], [0.605, 4.057, 10.262], [5.037, 1.124, 12.879], [0.75, 8.021, 7.855], [9.587, 7.464, 11.679], [1.465, 9.362, 12.126], [2.434, 0.303, 8.151], [7.221, 8.883, 10.598], [8.04, 7.876, 11.537], [2.045, 4.231, 10.989], [3.232, 4.324, 9.93], [5.025, 7.752, 8.675], [9.002, 6.321, 5.446], [5.981, 1.821, 10.345], [10.246, 2.674, 7.988], [8.797, 2.641, 12.23], [6.013, 2.256, 8.822], [1.421, 0.473, 12.369], [3.163, 4.462, 7.228], [10.461, 2.684, 9.653], [10.197, 4.905, 14.783], [6.48, 10.004, 11.451], [3.552, 1.296, 5.907], [1.809, 5.321, 6.925], [2.451, 8.886, 13.33], [9.44, 5.14, 6.475], [1.423, 5.681, 8.478], [2.34, 0.419, 6.541], [8.932, 5.167, 13.808], [8.935, 7.883, 5.806], [7.305, 10.165, 7.392], [1.77, 9.171, 10.523], [9.202, 2.415, 10.652], [4.047, 4.688, 8.62], [1.264, 8.144, 6.306], [5.156, 1.198, 7.925], [0.493, 4.634, 6.205], [6.195, 7.986, 9.751], [6.171, 1.068, 11.765], [9.661, 2.123, 13.493], [9.471, 5.82, 7.952], [0.996, 1.225, 6.135], [10.416, 8.448, 5.402], [9.363, 6.636, 13.128], [2.024, 6.709, 6.059], [6.22, 2.295, 5.797], [6.49, 9.203, 6.344], [7.465, 2.416, 8.113], [5.609, 8.139, 7.2], [10.222, 6.98, 10.239], [2.268, 9.375, 6.018], [1.07, 1.569, 10.016], [5.518, 10.246, 5.609], [4.487, 5.014, 22.685], [7.676, 5.182, 14.815], [6.972, 10.263, 20.917], [8.446, 3.264, 22.304], [9.973, 6.691, 18.492], [5.778, 8.582, 19.113], [0.125, 2.018, 16.241], [1.722, 3.26, 20.918], [4.489, 8.512, 22.682], [6.969, 3.265, 20.922], [9.694, 3.272, 20.717], [4.49, 1.513, 22.682], [8.417, 10.076, 18.242], [5.857, 5.014, 21.212], [4.447, 10.266, 20.725], [10.175, 8.061, 16.854], [6.24, 3.918, 16.986], [1.722, 6.76, 20.921], [2.047, 1.508, 22.732], [9.742, 1.516, 22.67], [5.355, 1.513, 18.985], [0.608, 5.011, 21.204], [1.351, 6.082, 17.132], [7.301, 8.515, 22.733], [2.046, 5.008, 22.734], [2.591, 0.222, 17.88], [0.511, 4.978, 19.127], [7.824, 7.658, 15.79], [8.999, 1.459, 15.248], [0.611, 8.51, 21.201], [4.443, 6.766, 20.726], [5.809, 5.119, 19.102], [4.047, 2.481, 16.697], [8.427, 2.37, 17.135], [2.11, 1.634, 16.429], [9.061, 4.992, 17.474], [4.934, 1.974, 14.686], [0.612, 1.51, 21.2], [7.302, 1.513, 22.732], [2.438, 2.856, 11.861], [8.977, 10.051, 14.941], [7.226, 8.778, 17.534], [10.096, 3.114, 18.082], [2.047, 8.512, 22.732], [10.429, 1.391, 19.065], [6.971, 6.763, 20.922], [1.724, 10.261, 20.915], [4.774, 3.425, 18.373], [6.856, 1.823, 15.328], [5.406, 9.658, 16.843], [9.74, 5.016, 22.678], [7.318, 5.708, 16.726], [9.742, 8.512, 22.673], [8.448, 6.762, 22.305], [4.442, 3.269, 20.727], [9.694, 6.764, 20.716], [7.3, 5.013, 22.735], [3.192, 3.259, 22.311], [8.448, 10.262, 22.302], [5.859, 1.513, 21.21], [9.697, 10.264, 20.716], [3.194, 10.26, 22.308], [5.45, 7.011, 16.884], [4.495, 6.66, 18.667], [1.59, 3.296, 17.659], [1.627, 8.834, 17.261], [3.194, 6.76, 22.311], [5.86, 8.514, 21.21], [4.439, 10.211, 18.584], [3.037, 6.138, 14.517], [7.971, 7.076, 18.297], [9.58, 8.218, 14.981], [2.606, 9.884, 14.795], [3.265, 0.831, 14.893], [8.683, 4.251, 12.494], [2.098, 3.822, 14.878], [3.23, 8.525, 15.642], [3.355, 8.298, 18.268], [1.292, 5.576, 15.387], [3.138, 4.544, 13.631], [4.717, 3.735, 13.863], [3.373, 4.999, 18.422], [7.071, 2.696, 16.604], [0.955, 7.321, 14.758], [2.511, 7.662, 14.412], [9.452, 0.177, 19.184], [1.284, 10.128, 15.746], [4.606, 8.34, 16.373], [1.826, 4.8, 18.132], [0.624, 8.381, 19.057]]}, "structure_after_r2SCAN": {"cell_angstrom": [10.5, 10.5, 28.0], "elements": "O Si O O Si Si O O O O O Si O Si O Si O O Si O O O O Si Si O Si O Si O Si O O O Si Si O O Si O O O Si O Si O Si Si Si O O O Si Si O O O Si O O O O O O O Si O O O O O O O O O Hf Hf O O O O O O O O Hf O O O O O O O Hf O O O O O O Hf Hf O O O O Hf O Hf Hf O O O Hf Hf O O O O Hf O O O Hf O Hf O O O Hf Hf Hf O Hf O Hf O Hf Hf Hf Hf O O Hf Be O O O O O Ti Ti O O Be O Be Be O Be Be O", "tags": "100000110010011000101101101111001010101110010001001100001110001000001010212211122222122112221212211112211111122111121221112122222222221111221111111111111111111111", "positions_angstrom": [[8.407, 9.514, 9.686], [5.124, 1.172, 6.287], [5.323, 3.706, 8.625], [8.865, 1.651, 5.99], [7.66, 2.62, 6.509], [10.136, 1.412, 6.96], [7.466, 1.69, 12.365], [3.376, 0.56, 10.522], [8.237, 4.099, 6.256], [4.528, 6.225, 8.631], [10.498, 8.619, 12.318], [8.641, 9.618, 8.117], [7.549, 8.554, 5.265], [2.143, 1.361, 11.238], [2.207, 5.306, 12.078], [0.167, 6.698, 8.651], [8.772, 8.165, 7.415], [3.753, 8.69, 9.092], [2.814, 9.928, 9.476], [9.89, 0.076, 7.838], [0.572, 4.029, 10.27], [5.024, 1.045, 12.788], [0.75, 8.021, 7.855], [9.595, 7.419, 11.64], [1.475, 9.318, 12.045], [2.434, 0.303, 8.151], [7.23, 8.829, 10.574], [8.054, 7.85, 11.534], [2.029, 4.204, 10.961], [3.207, 4.266, 9.889], [5.025, 7.752, 8.675], [9.002, 6.321, 5.446], [5.984, 1.812, 10.331], [10.246, 2.674, 7.988], [8.816, 2.522, 12.122], [6.013, 2.256, 8.822], [1.42, 0.419, 12.33], [3.163, 4.462, 7.228], [10.469, 2.651, 9.635], [10.33, 4.755, 14.554], [6.431, 9.936, 11.371], [3.552, 1.296, 5.907], [1.809, 5.321, 6.925], [2.56, 8.794, 13.119], [9.44, 5.14, 6.475], [1.423, 5.681, 8.478], [2.34, 0.419, 6.541], [9.016, 5.016, 13.654], [8.935, 7.883, 5.806], [7.305, 10.165, 7.392], [1.698, 9.163, 10.429], [9.179, 2.296, 10.539], [4.047, 4.688, 8.62], [1.264, 8.144, 6.306], [5.156, 1.198, 7.925], [0.493, 4.634, 6.205], [6.224, 7.918, 9.723], [6.173, 0.996, 11.711], [9.739, 2.009, 13.328], [9.471, 5.82, 7.952], [0.996, 1.225, 6.135], [10.416, 8.448, 5.402], [9.428, 6.508, 13.002], [2.024, 6.709, 6.059], [6.22, 2.295, 5.797], [6.49, 9.203, 6.344], [7.465, 2.416, 8.113], [5.609, 8.139, 7.2], [10.227, 6.968, 10.211], [2.268, 9.375, 6.018], [1.104, 1.566, 10.0], [5.518, 10.246, 5.609], [4.712, 4.857, 22.37], [7.772, 4.976, 14.653], [7.196, 10.106, 20.602], [8.671, 3.106, 21.989], [10.122, 6.542, 18.213], [5.979, 8.445, 18.794], [0.244, 1.879, 15.999], [1.946, 3.103, 20.604], [4.714, 8.355, 22.367], [7.193, 3.107, 20.607], [9.919, 3.115, 20.402], [4.714, 1.356, 22.367], [8.645, 9.926, 17.936], [6.081, 4.857, 20.897], [4.672, 10.108, 20.41], [10.348, 7.887, 16.606], [6.353, 3.726, 16.713], [1.946, 6.603, 20.606], [2.272, 1.351, 22.417], [9.966, 1.358, 22.356], [5.562, 1.353, 18.68], [0.833, 4.854, 20.889], [1.539, 5.948, 16.862], [7.526, 8.358, 22.418], [2.271, 4.851, 22.419], [2.751, 0.033, 17.624], [0.698, 4.833, 18.831], [8.021, 7.469, 15.527], [9.091, 1.3, 15.084], [0.836, 8.352, 20.886], [4.668, 6.608, 20.411], [6.026, 4.998, 18.767], [4.138, 2.32, 16.507], [8.563, 2.225, 16.969], [2.2, 1.456, 16.23], [9.199, 4.847, 17.249], [5.041, 1.882, 14.602], [0.836, 1.352, 20.886], [7.527, 1.355, 22.417], [2.466, 2.832, 11.83], [9.024, 9.901, 14.784], [7.432, 8.657, 17.208], [10.254, 2.984, 17.859], [2.272, 8.354, 22.417], [10.67, 1.221, 18.754], [7.195, 6.606, 20.607], [1.949, 10.104, 20.6], [4.933, 3.276, 18.128], [6.964, 1.617, 15.182], [5.588, 9.52, 16.529], [9.965, 4.859, 22.363], [7.43, 5.549, 16.545], [9.966, 8.355, 22.358], [8.672, 6.604, 21.99], [4.666, 3.112, 20.412], [9.919, 6.607, 20.401], [7.524, 4.856, 22.42], [3.417, 3.102, 21.996], [8.672, 10.105, 21.987], [6.084, 1.356, 20.895], [9.922, 10.107, 20.401], [3.419, 10.102, 21.993], [5.607, 6.872, 16.578], [4.662, 6.515, 18.365], [1.741, 3.165, 17.384], [1.803, 8.662, 17.006], [3.418, 6.602, 21.996], [6.084, 8.357, 20.895], [4.631, 10.058, 18.279], [3.245, 6.037, 14.334], [8.135, 6.963, 18.03], [9.752, 8.105, 14.758], [2.732, 9.756, 14.583], [3.356, 0.705, 14.712], [8.709, 4.134, 12.332], [2.276, 3.714, 14.658], [3.394, 8.407, 15.387], [3.54, 8.145, 18.005], [1.443, 5.436, 15.124], [3.343, 4.45, 13.457], [4.91, 3.634, 13.724], [3.545, 4.849, 18.164], [7.211, 2.512, 16.425], [1.122, 7.167, 14.486], [2.667, 7.534, 14.185], [9.691, 0.012, 18.875], [1.367, 9.924, 15.486], [4.791, 8.202, 16.07], [2.001, 4.654, 17.843], [0.819, 8.224, 18.78]]}, "run_times": ["melt and quench of 2 cells with the learned potential PET-MAD, 64 runs (162 atoms): 3,351 to 7,059 s each on 4 vCPUs (AMD EPYC).", "r²SCAN relaxation, 128 runs (162 atoms): 124 to 1,234 s each on 16 vCPUs (AMD EPYC, Intel Xeon).", "HSE06 single point, 4 runs (162 atoms): 381 to 1,154 s each on 16 vCPUs (AMD EPYC, Intel Xeon)."]}